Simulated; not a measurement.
{"series": "the Ga vacancy in a stack of Al₂O₃ on As-terminated In₀.₅Ga₀.₅As(001), by its depth at interface 2, the lower As-terminated (001) face of In₀.₅Ga₀.₅As under Al₂O₃", "what_changes": "its depth, and with it the local bonds and strain, and the potential of any built-in field, which in a glass is an accident of this small cell", "about": "These values are gathered from the members' own records, and the series may have further members that aren't given here. A pair of members is compared in the methods that have both. The methods disagree on it if two put it in opposite orders, each by more than any stated margin, and it's otherwise too close to tell if one is within that margin. Signs are counted likewise. A percentage is null where the mean size is within the margin. Agreement between methods doesn't show that they're right.", "quantities": [{"quantity": "the level +1/0, in eV over the valence edge of In₀.₅Ga₀.₅As", "methods_and_checks": ["Plane-wave PAW DFT, with waves that fade out about a cutoff of 510 eV and end at 561, the one k-point (¼, ¼, ¼) and 0.01 eV of Gaussian smearing. The meta-GGA r²SCAN and the screened hybrid HSE06 each relaxed all the atoms, at a fixed lattice. Each cell is a periodic stack of 200 to 350 atoms or so, and a charge's images are corrected for in a model of layered dielectrics. Each charge has the lowest form that a search found near that site with the charge kept at the defect. Where a level lies outside the stack's gap, one of its charges is only metastable, and may lie several eV over a form that gives its carrier to the bands. A layer's band edges are calculated apart, in the same functional on a k-mesh, and lined up by the potential at its inner atoms. They are the bulk material's, and lack a thin layer's confinement, though a monolayer's are those of the lone sheet. A crystal's have r²SCAN's shift from spin–orbit coupling, which nothing else has, and a glass's lie in the tails of its bands. Against 10 measured levels of dangling bonds at Si and SiC under SiO₂, HSE06 was 0.58 eV off on average (28% of the gap). That failed our check, as it did no better between like cases than predicting no change. On Si its +1/0 levels were on average 0.31 eV too low (28%), and its 0/−1 levels 0.13 eV too high (12%). On SiC those of a C adatom over a second-layer C, which may not be the measured centre, were 2.01 eV too high (62%). Against 46 measured levels of main-group defects in bulk crystals, placed in the middle of such stacks' channels, HSE06 gave a value for 43, and was 0.13 eV off on average (7% of the gap). That missed our marks, but beat predicting no change between like cases. Against 24 measured levels of transition metals placed likewise, HSE06 was 0.18 eV off on average (13% of the gap). That passed our check. Against 9 measured levels in insulators, which are less surely assigned, HSE06 gave a value for 7, and was 0.54 eV off on average (8% of the insulator's calculated gap), mostly too low. That missed our marks, but beat predicting no change between like cases. Against 36 measured valence offsets at insulators, HSE06 was 0.73 eV off on average (36% of their size), mostly too low. That missed our marks, but beat predicting no change between like cases. HSE06's isotropic hyperfine couplings were a median of 22% from 9 measured ones. That missed our marks, but beat predicting no change between like cases. On Al₂O₃ on As-terminated In₀.₅Ga₀.₅As(001): Its faces' As was allowed to bond to the film's metal but not to O, which sets a large dipole. Seven As atoms there are threefold. In HSE06 the film's bands, and probably its defects' levels with them, lie 1.7 eV lower against the channel than on a cation-terminated (001) face, and the barrier for electrons is 1.1 eV in place of 2.8. Measured barriers are nearer the latter."], "members": [{"member": "2.4 Å into the In₀.₅Ga₀.₅As from interface 2, the lower As-terminated (001) face of In₀.₅Ga₀.₅As under Al₂O₃ (at Ga10, which was bonded to four As)", "note": "In HSE06 these two charges are never the lowest together. In HSE06's charge +3, +2, +1, 0 and −1 a neighbouring As has moved into the vacant site and left its own, which makes another defect. So a level between such a charge and another joins two different defects. A cell of twice the area moves HSE06's energy of charge +3 by +0.20 eV, −1 by +0.19 eV, −2 by +0.17 eV and −3 by +0.23 eV, so the values aren't converged to better than that.", "HSE06": 1.11, "HISS": 1.31, "TASK": 0.99, "r²SCAN": 0.84}, {"member": "5.4 Å into the In₀.₅Ga₀.₅As from interface 2, the lower As-terminated (001) face of In₀.₅Ga₀.₅As under Al₂O₃ (at Ga30, which was bonded to four As)", "note": "In HSE06 these two charges are never the lowest together. In HSE06's charge +1, 0 and −1 a neighbouring As has moved into the vacant site and left its own, which makes another defect. So a level between such a charge and another joins two different defects. In HSE06 these atoms have left their sites in the clean stack, by up to 2.0 Å: in charge 0 and −1, In13. The energies and levels of such a charge include that rearrangement. A cell of twice the area moves HSE06's energy of charge +1 by +0.15 eV, so the values aren't converged to better than that.", "HSE06": 0.69, "HISS": 0.8, "TASK": 0.35, "r²SCAN": 0.41}, {"member": "8.4 Å into the In₀.₅Ga₀.₅As from interface 2, the lower As-terminated (001) face of In₀.₅Ga₀.₅As under Al₂O₃ (at Ga42, which was bonded to four As)", "note": "In HSE06 these two charges are never the lowest together. In HSE06's charge +1 and 0 a neighbouring As has moved into the vacant site and left its own, which makes another defect. So a level between such a charge and another joins two different defects. A cell of twice the area moves HSE06's energy of charge +1 by +0.18 eV, so the values aren't converged to better than that.", "HSE06": 1.01, "HISS": 1.22, "TASK": 0.75, "r²SCAN": 0.74}], "agreement": {"margin": 0.05, "HISS against HSE06": {"on_each_member's_sign": {"agree": 3, "disagree": 0}, "on_each_pair's_order": {"agree": 3, "disagree": 0}, "mean_difference": 0.173, "mean_absolute_difference_as_percent_of_the_mean_size": 18.5, "mean_absolute_difference_in_changes_between_members_as_percent_of_their_mean_size": 23.8}, "TASK against HSE06": {"on_each_member's_sign": {"agree": 3, "disagree": 0}, "on_each_pair's_order": {"agree": 3, "disagree": 0}, "mean_difference": -0.24, "mean_absolute_difference_as_percent_of_the_mean_size": 25.6, "mean_absolute_difference_in_changes_between_members_as_percent_of_their_mean_size": 52.4}, "r²SCAN against HSE06": {"on_each_member's_sign": {"agree": 3, "disagree": 0}, "on_each_pair's_order": {"agree": 3, "disagree": 0}, "mean_difference": -0.273, "mean_absolute_difference_as_percent_of_the_mean_size": 29.2, "mean_absolute_difference_in_changes_between_members_as_percent_of_their_mean_size": 2.4}}}, {"quantity": "the level +1/−1, in eV over the valence edge of In₀.₅Ga₀.₅As", "methods_and_checks": ["Plane-wave PAW DFT, with waves that fade out about a cutoff of 510 eV and end at 561, the one k-point (¼, ¼, ¼) and 0.01 eV of Gaussian smearing. The meta-GGA r²SCAN and the screened hybrid HSE06 each relaxed all the atoms, at a fixed lattice. Each cell is a periodic stack of 200 to 350 atoms or so, and a charge's images are corrected for in a model of layered dielectrics. Each charge has the lowest form that a search found near that site with the charge kept at the defect. Where a level lies outside the stack's gap, one of its charges is only metastable, and may lie several eV over a form that gives its carrier to the bands. A layer's band edges are calculated apart, in the same functional on a k-mesh, and lined up by the potential at its inner atoms. They are the bulk material's, and lack a thin layer's confinement, though a monolayer's are those of the lone sheet. A crystal's have r²SCAN's shift from spin–orbit coupling, which nothing else has, and a glass's lie in the tails of its bands. Against 10 measured levels of dangling bonds at Si and SiC under SiO₂, HSE06 was 0.58 eV off on average (28% of the gap). That failed our check, as it did no better between like cases than predicting no change. On Si its +1/0 levels were on average 0.31 eV too low (28%), and its 0/−1 levels 0.13 eV too high (12%). On SiC those of a C adatom over a second-layer C, which may not be the measured centre, were 2.01 eV too high (62%). Against 46 measured levels of main-group defects in bulk crystals, placed in the middle of such stacks' channels, HSE06 gave a value for 43, and was 0.13 eV off on average (7% of the gap). That missed our marks, but beat predicting no change between like cases. Against 24 measured levels of transition metals placed likewise, HSE06 was 0.18 eV off on average (13% of the gap). That passed our check. Against 9 measured levels in insulators, which are less surely assigned, HSE06 gave a value for 7, and was 0.54 eV off on average (8% of the insulator's calculated gap), mostly too low. That missed our marks, but beat predicting no change between like cases. Against 36 measured valence offsets at insulators, HSE06 was 0.73 eV off on average (36% of their size), mostly too low. That missed our marks, but beat predicting no change between like cases. HSE06's isotropic hyperfine couplings were a median of 22% from 9 measured ones. That missed our marks, but beat predicting no change between like cases. On Al₂O₃ on As-terminated In₀.₅Ga₀.₅As(001): Its faces' As was allowed to bond to the film's metal but not to O, which sets a large dipole. Seven As atoms there are threefold. In HSE06 the film's bands, and probably its defects' levels with them, lie 1.7 eV lower against the channel than on a cation-terminated (001) face, and the barrier for electrons is 1.1 eV in place of 2.8. Measured barriers are nearer the latter."], "members": [{"member": "2.4 Å into the In₀.₅Ga₀.₅As from interface 2, the lower As-terminated (001) face of In₀.₅Ga₀.₅As under Al₂O₃ (at Ga10, which was bonded to four As)", "note": "In HSE06's charge +3, +2, +1, 0 and −1 a neighbouring As has moved into the vacant site and left its own, which makes another defect. So a level between such a charge and another joins two different defects. A cell of twice the area moves HSE06's energy of charge +3 by +0.20 eV, −1 by +0.19 eV, −2 by +0.17 eV and −3 by +0.23 eV, so the values aren't converged to better than that.", "HSE06": 0.83, "HISS": 1.05, "TASK": 0.74, "r²SCAN": 0.61}, {"member": "5.4 Å into the In₀.₅Ga₀.₅As from interface 2, the lower As-terminated (001) face of In₀.₅Ga₀.₅As under Al₂O₃ (at Ga30, which was bonded to four As)", "note": "In HSE06's charge +1, 0 and −1 a neighbouring As has moved into the vacant site and left its own, which makes another defect. So a level between such a charge and another joins two different defects. In HSE06 these atoms have left their sites in the clean stack, by up to 2.0 Å: in charge 0 and −1, In13. The energies and levels of such a charge include that rearrangement. A cell of twice the area moves HSE06's energy of charge +1 by +0.15 eV, so the values aren't converged to better than that.", "HSE06": 0.48, "HISS": 0.58, "TASK": 0.23, "r²SCAN": 0.26}], "agreement": {"margin": 0.05, "HISS against HSE06": {"on_each_member's_sign": {"agree": 2, "disagree": 0}, "on_each_pair's_order": {"agree": 1, "disagree": 0}, "mean_difference": 0.16, "mean_absolute_difference_as_percent_of_the_mean_size": 24.4, "mean_absolute_difference_in_changes_between_members_as_percent_of_their_mean_size": 34.3}, "TASK against HSE06": {"on_each_member's_sign": {"agree": 2, "disagree": 0}, "on_each_pair's_order": {"agree": 1, "disagree": 0}, "mean_difference": -0.17, "mean_absolute_difference_as_percent_of_the_mean_size": 26.0, "mean_absolute_difference_in_changes_between_members_as_percent_of_their_mean_size": 45.7}, "r²SCAN against HSE06": {"on_each_member's_sign": {"agree": 2, "disagree": 0}, "on_each_pair's_order": {"agree": 1, "disagree": 0}, "mean_difference": -0.22, "mean_absolute_difference_as_percent_of_the_mean_size": 33.6, "mean_absolute_difference_in_changes_between_members_as_percent_of_their_mean_size": 0.0}}}, {"quantity": "the level 0/−1, in eV over the valence edge of In₀.₅Ga₀.₅As", "methods_and_checks": ["Plane-wave PAW DFT, with waves that fade out about a cutoff of 510 eV and end at 561, the one k-point (¼, ¼, ¼) and 0.01 eV of Gaussian smearing. The meta-GGA r²SCAN and the screened hybrid HSE06 each relaxed all the atoms, at a fixed lattice. Each cell is a periodic stack of 200 to 350 atoms or so, and a charge's images are corrected for in a model of layered dielectrics. Each charge has the lowest form that a search found near that site with the charge kept at the defect. Where a level lies outside the stack's gap, one of its charges is only metastable, and may lie several eV over a form that gives its carrier to the bands. A layer's band edges are calculated apart, in the same functional on a k-mesh, and lined up by the potential at its inner atoms. They are the bulk material's, and lack a thin layer's confinement, though a monolayer's are those of the lone sheet. A crystal's have r²SCAN's shift from spin–orbit coupling, which nothing else has, and a glass's lie in the tails of its bands. Against 10 measured levels of dangling bonds at Si and SiC under SiO₂, HSE06 was 0.58 eV off on average (28% of the gap). That failed our check, as it did no better between like cases than predicting no change. On Si its +1/0 levels were on average 0.31 eV too low (28%), and its 0/−1 levels 0.13 eV too high (12%). On SiC those of a C adatom over a second-layer C, which may not be the measured centre, were 2.01 eV too high (62%). Against 46 measured levels of main-group defects in bulk crystals, placed in the middle of such stacks' channels, HSE06 gave a value for 43, and was 0.13 eV off on average (7% of the gap). That missed our marks, but beat predicting no change between like cases. Against 24 measured levels of transition metals placed likewise, HSE06 was 0.18 eV off on average (13% of the gap). That passed our check. Against 9 measured levels in insulators, which are less surely assigned, HSE06 gave a value for 7, and was 0.54 eV off on average (8% of the insulator's calculated gap), mostly too low. That missed our marks, but beat predicting no change between like cases. Against 36 measured valence offsets at insulators, HSE06 was 0.73 eV off on average (36% of their size), mostly too low. That missed our marks, but beat predicting no change between like cases. HSE06's isotropic hyperfine couplings were a median of 22% from 9 measured ones. That missed our marks, but beat predicting no change between like cases. On Al₂O₃ on As-terminated In₀.₅Ga₀.₅As(001): Its faces' As was allowed to bond to the film's metal but not to O, which sets a large dipole. Seven As atoms there are threefold. In HSE06 the film's bands, and probably its defects' levels with them, lie 1.7 eV lower against the channel than on a cation-terminated (001) face, and the barrier for electrons is 1.1 eV in place of 2.8. Measured barriers are nearer the latter."], "members": [{"member": "2.4 Å into the In₀.₅Ga₀.₅As from interface 2, the lower As-terminated (001) face of In₀.₅Ga₀.₅As under Al₂O₃ (at Ga10, which was bonded to four As)", "note": "In HSE06 these two charges are never the lowest together. In HSE06's charge +3, +2, +1, 0 and −1 a neighbouring As has moved into the vacant site and left its own, which makes another defect. So a level between such a charge and another joins two different defects. A cell of twice the area moves HSE06's energy of charge +3 by +0.20 eV, −1 by +0.19 eV, −2 by +0.17 eV and −3 by +0.23 eV, so the values aren't converged to better than that.", "HSE06": 0.54, "HISS": 0.78, "TASK": 0.49, "r²SCAN": 0.37}, {"member": "5.4 Å into the In₀.₅Ga₀.₅As from interface 2, the lower As-terminated (001) face of In₀.₅Ga₀.₅As under Al₂O₃ (at Ga30, which was bonded to four As)", "note": "In HSE06 these two charges are never the lowest together. In HSE06's charge +1, 0 and −1 a neighbouring As has moved into the vacant site and left its own, which makes another defect. So a level between such a charge and another joins two different defects. In HSE06 these atoms have left their sites in the clean stack, by up to 2.0 Å: in charge 0 and −1, In13. The energies and levels of such a charge include that rearrangement. A cell of twice the area moves HSE06's energy of charge +1 by +0.15 eV, so the values aren't converged to better than that.", "HSE06": 0.27, "HISS": 0.36, "TASK": 0.11, "r²SCAN": 0.11}, {"member": "8.4 Å into the In₀.₅Ga₀.₅As from interface 2, the lower As-terminated (001) face of In₀.₅Ga₀.₅As under Al₂O₃ (at Ga42, which was bonded to four As)", "note": "In HSE06 these two charges are never the lowest together. In HSE06's charge +1 and 0 a neighbouring As has moved into the vacant site and left its own, which makes another defect. So a level between such a charge and another joins two different defects. A cell of twice the area moves HSE06's energy of charge +1 by +0.18 eV, so the values aren't converged to better than that.", "HSE06": 0.66, "HISS": 0.69, "TASK": 0.48, "r²SCAN": 0.21}], "agreement": {"margin": 0.05, "HISS against HSE06": {"on_each_member's_sign": {"agree": 3, "disagree": 0}, "on_each_pair's_order": {"agree": 2, "disagree": 1}, "mean_difference": 0.12, "mean_absolute_difference_as_percent_of_the_mean_size": 24.5, "mean_absolute_difference_in_changes_between_members_as_percent_of_their_mean_size": 53.8}, "TASK against HSE06": {"on_each_member's_sign": {"agree": 3, "disagree": 0}, "on_each_pair's_order": {"agree": 2, "disagree": 0, "too_close_to_tell": 1}, "mean_difference": -0.13, "mean_absolute_difference_as_percent_of_the_mean_size": 26.5, "mean_absolute_difference_in_changes_between_members_as_percent_of_their_mean_size": 33.3}, "r²SCAN against HSE06": {"on_each_member's_sign": {"agree": 3, "disagree": 0}, "on_each_pair's_order": {"agree": 2, "disagree": 1}, "mean_difference": -0.26, "mean_absolute_difference_as_percent_of_the_mean_size": 53.1, "mean_absolute_difference_in_changes_between_members_as_percent_of_their_mean_size": 74.4}}}, {"quantity": "the level −1/−2, in eV over the valence edge of In₀.₅Ga₀.₅As", "methods_and_checks": ["Plane-wave PAW DFT, with waves that fade out about a cutoff of 510 eV and end at 561, the one k-point (¼, ¼, ¼) and 0.01 eV of Gaussian smearing. The meta-GGA r²SCAN and the screened hybrid HSE06 each relaxed all the atoms, at a fixed lattice. Each cell is a periodic stack of 200 to 350 atoms or so, and a charge's images are corrected for in a model of layered dielectrics. Each charge has the lowest form that a search found near that site with the charge kept at the defect. Where a level lies outside the stack's gap, one of its charges is only metastable, and may lie several eV over a form that gives its carrier to the bands. A layer's band edges are calculated apart, in the same functional on a k-mesh, and lined up by the potential at its inner atoms. They are the bulk material's, and lack a thin layer's confinement, though a monolayer's are those of the lone sheet. A crystal's have r²SCAN's shift from spin–orbit coupling, which nothing else has, and a glass's lie in the tails of its bands. Against 10 measured levels of dangling bonds at Si and SiC under SiO₂, HSE06 was 0.58 eV off on average (28% of the gap). That failed our check, as it did no better between like cases than predicting no change. On Si its +1/0 levels were on average 0.31 eV too low (28%), and its 0/−1 levels 0.13 eV too high (12%). On SiC those of a C adatom over a second-layer C, which may not be the measured centre, were 2.01 eV too high (62%). Against 46 measured levels of main-group defects in bulk crystals, placed in the middle of such stacks' channels, HSE06 gave a value for 43, and was 0.13 eV off on average (7% of the gap). That missed our marks, but beat predicting no change between like cases. Against 24 measured levels of transition metals placed likewise, HSE06 was 0.18 eV off on average (13% of the gap). That passed our check. Against 9 measured levels in insulators, which are less surely assigned, HSE06 gave a value for 7, and was 0.54 eV off on average (8% of the insulator's calculated gap), mostly too low. That missed our marks, but beat predicting no change between like cases. Against 36 measured valence offsets at insulators, HSE06 was 0.73 eV off on average (36% of their size), mostly too low. That missed our marks, but beat predicting no change between like cases. HSE06's isotropic hyperfine couplings were a median of 22% from 9 measured ones. That missed our marks, but beat predicting no change between like cases. On Al₂O₃ on As-terminated In₀.₅Ga₀.₅As(001): Its faces' As was allowed to bond to the film's metal but not to O, which sets a large dipole. Seven As atoms there are threefold. In HSE06 the film's bands, and probably its defects' levels with them, lie 1.7 eV lower against the channel than on a cation-terminated (001) face, and the barrier for electrons is 1.1 eV in place of 2.8. Measured barriers are nearer the latter."], "members": [{"member": "2.4 Å into the In₀.₅Ga₀.₅As from interface 2, the lower As-terminated (001) face of In₀.₅Ga₀.₅As under Al₂O₃ (at Ga10, which was bonded to four As)", "note": "In HSE06 these two charges are never the lowest together. In HSE06's charge +3, +2, +1, 0 and −1 a neighbouring As has moved into the vacant site and left its own, which makes another defect. So a level between such a charge and another joins two different defects. A cell of twice the area moves HSE06's energy of charge +3 by +0.20 eV, −1 by +0.19 eV, −2 by +0.17 eV and −3 by +0.23 eV, so the values aren't converged to better than that.", "HSE06": 1.49, "HISS": 1.49, "TASK": 1.19, "r²SCAN": 1.13}, {"member": "5.4 Å into the In₀.₅Ga₀.₅As from interface 2, the lower As-terminated (001) face of In₀.₅Ga₀.₅As under Al₂O₃ (at Ga30, which was bonded to four As)", "note": "In HSE06 these two charges are never the lowest together. In HSE06's charge +1, 0 and −1 a neighbouring As has moved into the vacant site and left its own, which makes another defect. So a level between such a charge and another joins two different defects. In HSE06 these atoms have left their sites in the clean stack, by up to 2.0 Å: in charge 0 and −1, In13. The energies and levels of such a charge include that rearrangement. A cell of twice the area moves HSE06's energy of charge +1 by +0.15 eV, so the values aren't converged to better than that.", "HSE06": 0.9, "HISS": 1.08, "TASK": 0.84, "r²SCAN": 0.54}, {"member": "8.4 Å into the In₀.₅Ga₀.₅As from interface 2, the lower As-terminated (001) face of In₀.₅Ga₀.₅As under Al₂O₃ (at Ga42, which was bonded to four As)", "note": "In HSE06 these two charges are never the lowest together. In HSE06's charge +1 and 0 a neighbouring As has moved into the vacant site and left its own, which makes another defect. So a level between such a charge and another joins two different defects. A cell of twice the area moves HSE06's energy of charge +1 by +0.18 eV, so the values aren't converged to better than that.", "HSE06": 0.13, "HISS": 0.4, "TASK": 0.08, "r²SCAN": 0.02}], "agreement": {"margin": 0.05, "HISS against HSE06": {"on_each_member's_sign": {"agree": 3, "disagree": 0}, "on_each_pair's_order": {"agree": 3, "disagree": 0}, "mean_difference": 0.15, "mean_absolute_difference_as_percent_of_the_mean_size": 17.9, "mean_absolute_difference_in_changes_between_members_as_percent_of_their_mean_size": 19.9}, "TASK against HSE06": {"on_each_member's_sign": {"agree": 3, "disagree": 0}, "on_each_pair's_order": {"agree": 3, "disagree": 0}, "mean_difference": -0.137, "mean_absolute_difference_as_percent_of_the_mean_size": 16.3, "mean_absolute_difference_in_changes_between_members_as_percent_of_their_mean_size": 18.4}, "r²SCAN against HSE06": {"on_each_member's_sign": {"agree": 2, "disagree": 0, "too_close_to_tell": 1}, "on_each_pair's_order": {"agree": 3, "disagree": 0}, "mean_difference": -0.277, "mean_absolute_difference_as_percent_of_the_mean_size": 32.9, "mean_absolute_difference_in_changes_between_members_as_percent_of_their_mean_size": 18.4}}}, {"quantity": "the level −1/−3, in eV over the valence edge of In₀.₅Ga₀.₅As", "methods_and_checks": ["Plane-wave PAW DFT, with waves that fade out about a cutoff of 510 eV and end at 561, the one k-point (¼, ¼, ¼) and 0.01 eV of Gaussian smearing. The meta-GGA r²SCAN and the screened hybrid HSE06 each relaxed all the atoms, at a fixed lattice. Each cell is a periodic stack of 200 to 350 atoms or so, and a charge's images are corrected for in a model of layered dielectrics. Each charge has the lowest form that a search found near that site with the charge kept at the defect. Where a level lies outside the stack's gap, one of its charges is only metastable, and may lie several eV over a form that gives its carrier to the bands. A layer's band edges are calculated apart, in the same functional on a k-mesh, and lined up by the potential at its inner atoms. They are the bulk material's, and lack a thin layer's confinement, though a monolayer's are those of the lone sheet. A crystal's have r²SCAN's shift from spin–orbit coupling, which nothing else has, and a glass's lie in the tails of its bands. Against 10 measured levels of dangling bonds at Si and SiC under SiO₂, HSE06 was 0.58 eV off on average (28% of the gap). That failed our check, as it did no better between like cases than predicting no change. On Si its +1/0 levels were on average 0.31 eV too low (28%), and its 0/−1 levels 0.13 eV too high (12%). On SiC those of a C adatom over a second-layer C, which may not be the measured centre, were 2.01 eV too high (62%). Against 46 measured levels of main-group defects in bulk crystals, placed in the middle of such stacks' channels, HSE06 gave a value for 43, and was 0.13 eV off on average (7% of the gap). That missed our marks, but beat predicting no change between like cases. Against 24 measured levels of transition metals placed likewise, HSE06 was 0.18 eV off on average (13% of the gap). That passed our check. Against 9 measured levels in insulators, which are less surely assigned, HSE06 gave a value for 7, and was 0.54 eV off on average (8% of the insulator's calculated gap), mostly too low. That missed our marks, but beat predicting no change between like cases. Against 36 measured valence offsets at insulators, HSE06 was 0.73 eV off on average (36% of their size), mostly too low. That missed our marks, but beat predicting no change between like cases. HSE06's isotropic hyperfine couplings were a median of 22% from 9 measured ones. That missed our marks, but beat predicting no change between like cases. On Al₂O₃ on As-terminated In₀.₅Ga₀.₅As(001): Its faces' As was allowed to bond to the film's metal but not to O, which sets a large dipole. Seven As atoms there are threefold. In HSE06 the film's bands, and probably its defects' levels with them, lie 1.7 eV lower against the channel than on a cation-terminated (001) face, and the barrier for electrons is 1.1 eV in place of 2.8. Measured barriers are nearer the latter."], "members": [{"member": "2.4 Å into the In₀.₅Ga₀.₅As from interface 2, the lower As-terminated (001) face of In₀.₅Ga₀.₅As under Al₂O₃ (at Ga10, which was bonded to four As)", "note": "In HSE06's charge +3, +2, +1, 0 and −1 a neighbouring As has moved into the vacant site and left its own, which makes another defect. So a level between such a charge and another joins two different defects. A cell of twice the area moves HSE06's energy of charge +3 by +0.20 eV, −1 by +0.19 eV, −2 by +0.17 eV and −3 by +0.23 eV, so the values aren't converged to better than that.", "HSE06": 1.18, "HISS": 1.32, "TASK": 0.87, "r²SCAN": 0.89}, {"member": "5.4 Å into the In₀.₅Ga₀.₅As from interface 2, the lower As-terminated (001) face of In₀.₅Ga₀.₅As under Al₂O₃ (at Ga30, which was bonded to four As)", "note": "In HSE06's charge +1, 0 and −1 a neighbouring As has moved into the vacant site and left its own, which makes another defect. So a level between such a charge and another joins two different defects. In HSE06 these atoms have left their sites in the clean stack, by up to 2.0 Å: in charge 0 and −1, In13. The energies and levels of such a charge include that rearrangement. A cell of twice the area moves HSE06's energy of charge +1 by +0.15 eV, so the values aren't converged to better than that.", "HSE06": 0.77, "HISS": 0.96, "TASK": 0.71, "r²SCAN": 0.5}], "agreement": {"margin": 0.05, "HISS against HSE06": {"on_each_member's_sign": {"agree": 2, "disagree": 0}, "on_each_pair's_order": {"agree": 1, "disagree": 0}, "mean_difference": 0.165, "mean_absolute_difference_as_percent_of_the_mean_size": 16.9, "mean_absolute_difference_in_changes_between_members_as_percent_of_their_mean_size": 12.2}, "TASK against HSE06": {"on_each_member's_sign": {"agree": 2, "disagree": 0}, "on_each_pair's_order": {"agree": 1, "disagree": 0}, "mean_difference": -0.185, "mean_absolute_difference_as_percent_of_the_mean_size": 19.0, "mean_absolute_difference_in_changes_between_members_as_percent_of_their_mean_size": 61.0}, "r²SCAN against HSE06": {"on_each_member's_sign": {"agree": 2, "disagree": 0}, "on_each_pair's_order": {"agree": 1, "disagree": 0}, "mean_difference": -0.28, "mean_absolute_difference_as_percent_of_the_mean_size": 28.7, "mean_absolute_difference_in_changes_between_members_as_percent_of_their_mean_size": 4.9}}}, {"quantity": "the level −2/−3, in eV over the valence edge of In₀.₅Ga₀.₅As", "methods_and_checks": ["Plane-wave PAW DFT, with waves that fade out about a cutoff of 510 eV and end at 561, the one k-point (¼, ¼, ¼) and 0.01 eV of Gaussian smearing. The meta-GGA r²SCAN and the screened hybrid HSE06 each relaxed all the atoms, at a fixed lattice. Each cell is a periodic stack of 200 to 350 atoms or so, and a charge's images are corrected for in a model of layered dielectrics. Each charge has the lowest form that a search found near that site with the charge kept at the defect. Where a level lies outside the stack's gap, one of its charges is only metastable, and may lie several eV over a form that gives its carrier to the bands. A layer's band edges are calculated apart, in the same functional on a k-mesh, and lined up by the potential at its inner atoms. They are the bulk material's, and lack a thin layer's confinement, though a monolayer's are those of the lone sheet. A crystal's have r²SCAN's shift from spin–orbit coupling, which nothing else has, and a glass's lie in the tails of its bands. Against 10 measured levels of dangling bonds at Si and SiC under SiO₂, HSE06 was 0.58 eV off on average (28% of the gap). That failed our check, as it did no better between like cases than predicting no change. On Si its +1/0 levels were on average 0.31 eV too low (28%), and its 0/−1 levels 0.13 eV too high (12%). On SiC those of a C adatom over a second-layer C, which may not be the measured centre, were 2.01 eV too high (62%). Against 46 measured levels of main-group defects in bulk crystals, placed in the middle of such stacks' channels, HSE06 gave a value for 43, and was 0.13 eV off on average (7% of the gap). That missed our marks, but beat predicting no change between like cases. Against 24 measured levels of transition metals placed likewise, HSE06 was 0.18 eV off on average (13% of the gap). That passed our check. Against 9 measured levels in insulators, which are less surely assigned, HSE06 gave a value for 7, and was 0.54 eV off on average (8% of the insulator's calculated gap), mostly too low. That missed our marks, but beat predicting no change between like cases. Against 36 measured valence offsets at insulators, HSE06 was 0.73 eV off on average (36% of their size), mostly too low. That missed our marks, but beat predicting no change between like cases. HSE06's isotropic hyperfine couplings were a median of 22% from 9 measured ones. That missed our marks, but beat predicting no change between like cases. On Al₂O₃ on As-terminated In₀.₅Ga₀.₅As(001): Its faces' As was allowed to bond to the film's metal but not to O, which sets a large dipole. Seven As atoms there are threefold. In HSE06 the film's bands, and probably its defects' levels with them, lie 1.7 eV lower against the channel than on a cation-terminated (001) face, and the barrier for electrons is 1.1 eV in place of 2.8. Measured barriers are nearer the latter."], "members": [{"member": "2.4 Å into the In₀.₅Ga₀.₅As from interface 2, the lower As-terminated (001) face of In₀.₅Ga₀.₅As under Al₂O₃ (at Ga10, which was bonded to four As)", "note": "In HSE06 these two charges are never the lowest together. In HSE06's charge +3, +2, +1, 0 and −1 a neighbouring As has moved into the vacant site and left its own, which makes another defect. So a level between such a charge and another joins two different defects. A cell of twice the area moves HSE06's energy of charge +3 by +0.20 eV, −1 by +0.19 eV, −2 by +0.17 eV and −3 by +0.23 eV, so the values aren't converged to better than that.", "HSE06": 0.87, "HISS": 1.14, "TASK": 0.56, "r²SCAN": 0.65}, {"member": "5.4 Å into the In₀.₅Ga₀.₅As from interface 2, the lower As-terminated (001) face of In₀.₅Ga₀.₅As under Al₂O₃ (at Ga30, which was bonded to four As)", "note": "In HSE06 these two charges are never the lowest together. In HSE06's charge +1, 0 and −1 a neighbouring As has moved into the vacant site and left its own, which makes another defect. So a level between such a charge and another joins two different defects. In HSE06 these atoms have left their sites in the clean stack, by up to 2.0 Å: in charge 0 and −1, In13. The energies and levels of such a charge include that rearrangement. A cell of twice the area moves HSE06's energy of charge +1 by +0.15 eV, so the values aren't converged to better than that.", "HSE06": 0.64, "HISS": 0.84, "TASK": 0.58, "r²SCAN": 0.46}, {"member": "8.4 Å into the In₀.₅Ga₀.₅As from interface 2, the lower As-terminated (001) face of In₀.₅Ga₀.₅As under Al₂O₃ (at Ga42, which was bonded to four As)", "note": "In HSE06 these two charges are never the lowest together. In HSE06's charge +1 and 0 a neighbouring As has moved into the vacant site and left its own, which makes another defect. So a level between such a charge and another joins two different defects. A cell of twice the area moves HSE06's energy of charge +1 by +0.18 eV, so the values aren't converged to better than that.", "HSE06": 0.56, "HISS": 0.72, "TASK": 0.5, "r²SCAN": 0.4}], "agreement": {"margin": 0.05, "HISS against HSE06": {"on_each_member's_sign": {"agree": 3, "disagree": 0}, "on_each_pair's_order": {"agree": 3, "disagree": 0}, "mean_difference": 0.21, "mean_absolute_difference_as_percent_of_the_mean_size": 30.4, "mean_absolute_difference_in_changes_between_members_as_percent_of_their_mean_size": 35.5}, "TASK against HSE06": {"on_each_member's_sign": {"agree": 3, "disagree": 0}, "on_each_pair's_order": {"agree": 2, "disagree": 0, "too_close_to_tell": 1}, "mean_difference": -0.143, "mean_absolute_difference_as_percent_of_the_mean_size": 20.8, "mean_absolute_difference_in_changes_between_members_as_percent_of_their_mean_size": 80.6}, "r²SCAN against HSE06": {"on_each_member's_sign": {"agree": 3, "disagree": 0}, "on_each_pair's_order": {"agree": 3, "disagree": 0}, "mean_difference": -0.187, "mean_absolute_difference_as_percent_of_the_mean_size": 27.1, "mean_absolute_difference_in_changes_between_members_as_percent_of_their_mean_size": 19.4}}}, {"quantity": "the formation energy of charge +1, in eV, with atoms exchanged with their elements and the Fermi level at the valence edge of In₀.₅Ga₀.₅As", "methods_and_checks": ["Plane-wave PAW DFT, with waves that fade out about a cutoff of 510 eV and end at 561, the one k-point (¼, ¼, ¼) and 0.01 eV of Gaussian smearing. The meta-GGA r²SCAN and the screened hybrid HSE06 each relaxed all the atoms, at a fixed lattice. Each cell is a periodic stack of 200 to 350 atoms or so, and a charge's images are corrected for in a model of layered dielectrics. Each charge has the lowest form that a search found near that site with the charge kept at the defect. Where a level lies outside the stack's gap, one of its charges is only metastable, and may lie several eV over a form that gives its carrier to the bands. A layer's band edges are calculated apart, in the same functional on a k-mesh, and lined up by the potential at its inner atoms. They are the bulk material's, and lack a thin layer's confinement, though a monolayer's are those of the lone sheet. A crystal's have r²SCAN's shift from spin–orbit coupling, which nothing else has, and a glass's lie in the tails of its bands. Against 10 measured levels of dangling bonds at Si and SiC under SiO₂, HSE06 was 0.58 eV off on average (28% of the gap). That failed our check, as it did no better between like cases than predicting no change. On Si its +1/0 levels were on average 0.31 eV too low (28%), and its 0/−1 levels 0.13 eV too high (12%). On SiC those of a C adatom over a second-layer C, which may not be the measured centre, were 2.01 eV too high (62%). Against 46 measured levels of main-group defects in bulk crystals, placed in the middle of such stacks' channels, HSE06 gave a value for 43, and was 0.13 eV off on average (7% of the gap). That missed our marks, but beat predicting no change between like cases. Against 24 measured levels of transition metals placed likewise, HSE06 was 0.18 eV off on average (13% of the gap). That passed our check. Against 9 measured levels in insulators, which are less surely assigned, HSE06 gave a value for 7, and was 0.54 eV off on average (8% of the insulator's calculated gap), mostly too low. That missed our marks, but beat predicting no change between like cases. Against 36 measured valence offsets at insulators, HSE06 was 0.73 eV off on average (36% of their size), mostly too low. That missed our marks, but beat predicting no change between like cases. HSE06's isotropic hyperfine couplings were a median of 22% from 9 measured ones. That missed our marks, but beat predicting no change between like cases. On Al₂O₃ on As-terminated In₀.₅Ga₀.₅As(001): Its faces' As was allowed to bond to the film's metal but not to O, which sets a large dipole. Seven As atoms there are threefold. In HSE06 the film's bands, and probably its defects' levels with them, lie 1.7 eV lower against the channel than on a cation-terminated (001) face, and the barrier for electrons is 1.1 eV in place of 2.8. Measured barriers are nearer the latter."], "members": [{"member": "2.4 Å into the In₀.₅Ga₀.₅As from interface 2, the lower As-terminated (001) face of In₀.₅Ga₀.₅As under Al₂O₃ (at Ga10, which was bonded to four As)", "note": "In HSE06's charge +3, +2, +1, 0 and −1 a neighbouring As has moved into the vacant site and left its own, which makes another defect. So a level between such a charge and another joins two different defects. A cell of twice the area moves HSE06's energy of charge +3 by +0.20 eV, −1 by +0.19 eV, −2 by +0.17 eV and −3 by +0.23 eV, so the values aren't converged to better than that.", "HSE06": 1.15, "HISS": 1.39, "r²SCAN": 1.4}, {"member": "5.4 Å into the In₀.₅Ga₀.₅As from interface 2, the lower As-terminated (001) face of In₀.₅Ga₀.₅As under Al₂O₃ (at Ga30, which was bonded to four As)", "note": "In HSE06's charge +1, 0 and −1 a neighbouring As has moved into the vacant site and left its own, which makes another defect. So a level between such a charge and another joins two different defects. In HSE06 these atoms have left their sites in the clean stack, by up to 2.0 Å: in charge 0 and −1, In13. The energies and levels of such a charge include that rearrangement. A cell of twice the area moves HSE06's energy of charge +1 by +0.15 eV, so the values aren't converged to better than that.", "HSE06": 2.31, "HISS": 2.61, "r²SCAN": 2.49}, {"member": "8.4 Å into the In₀.₅Ga₀.₅As from interface 2, the lower As-terminated (001) face of In₀.₅Ga₀.₅As under Al₂O₃ (at Ga42, which was bonded to four As)", "note": "In HSE06's charge +1 and 0 a neighbouring As has moved into the vacant site and left its own, which makes another defect. So a level between such a charge and another joins two different defects. A cell of twice the area moves HSE06's energy of charge +1 by +0.18 eV, so the values aren't converged to better than that.", "HSE06": 2.5, "HISS": 2.79, "r²SCAN": 2.67}], "agreement": {"margin": 0.05, "all methods": {"on_each_member's_sign": {"agree": 3, "disagree": 0}, "on_each_pair's_order": {"agree": 3, "disagree": 0}}, "HISS against HSE06": {"on_each_member's_sign": {"agree": 3, "disagree": 0}, "on_each_pair's_order": {"agree": 3, "disagree": 0}, "mean_difference": 0.277, "mean_absolute_difference_as_percent_of_the_mean_size": 13.9, "mean_absolute_difference_in_changes_between_members_as_percent_of_their_mean_size": 4.4}, "r²SCAN against HSE06": {"on_each_member's_sign": {"agree": 3, "disagree": 0}, "on_each_pair's_order": {"agree": 3, "disagree": 0}, "mean_difference": 0.2, "mean_absolute_difference_as_percent_of_the_mean_size": 10.1, "mean_absolute_difference_in_changes_between_members_as_percent_of_their_mean_size": 5.9}}}, {"quantity": "the formation energy of charge 0, in eV, with atoms exchanged with their elements", "methods_and_checks": ["Plane-wave PAW DFT, with waves that fade out about a cutoff of 510 eV and end at 561, the one k-point (¼, ¼, ¼) and 0.01 eV of Gaussian smearing. The meta-GGA r²SCAN and the screened hybrid HSE06 each relaxed all the atoms, at a fixed lattice. Each cell is a periodic stack of 200 to 350 atoms or so, and a charge's images are corrected for in a model of layered dielectrics. Each charge has the lowest form that a search found near that site with the charge kept at the defect. Where a level lies outside the stack's gap, one of its charges is only metastable, and may lie several eV over a form that gives its carrier to the bands. A layer's band edges are calculated apart, in the same functional on a k-mesh, and lined up by the potential at its inner atoms. They are the bulk material's, and lack a thin layer's confinement, though a monolayer's are those of the lone sheet. A crystal's have r²SCAN's shift from spin–orbit coupling, which nothing else has, and a glass's lie in the tails of its bands. Against 10 measured levels of dangling bonds at Si and SiC under SiO₂, HSE06 was 0.58 eV off on average (28% of the gap). That failed our check, as it did no better between like cases than predicting no change. On Si its +1/0 levels were on average 0.31 eV too low (28%), and its 0/−1 levels 0.13 eV too high (12%). On SiC those of a C adatom over a second-layer C, which may not be the measured centre, were 2.01 eV too high (62%). Against 46 measured levels of main-group defects in bulk crystals, placed in the middle of such stacks' channels, HSE06 gave a value for 43, and was 0.13 eV off on average (7% of the gap). That missed our marks, but beat predicting no change between like cases. Against 24 measured levels of transition metals placed likewise, HSE06 was 0.18 eV off on average (13% of the gap). That passed our check. Against 9 measured levels in insulators, which are less surely assigned, HSE06 gave a value for 7, and was 0.54 eV off on average (8% of the insulator's calculated gap), mostly too low. That missed our marks, but beat predicting no change between like cases. Against 36 measured valence offsets at insulators, HSE06 was 0.73 eV off on average (36% of their size), mostly too low. That missed our marks, but beat predicting no change between like cases. HSE06's isotropic hyperfine couplings were a median of 22% from 9 measured ones. That missed our marks, but beat predicting no change between like cases. On Al₂O₃ on As-terminated In₀.₅Ga₀.₅As(001): Its faces' As was allowed to bond to the film's metal but not to O, which sets a large dipole. Seven As atoms there are threefold. In HSE06 the film's bands, and probably its defects' levels with them, lie 1.7 eV lower against the channel than on a cation-terminated (001) face, and the barrier for electrons is 1.1 eV in place of 2.8. Measured barriers are nearer the latter."], "members": [{"member": "2.4 Å into the In₀.₅Ga₀.₅As from interface 2, the lower As-terminated (001) face of In₀.₅Ga₀.₅As under Al₂O₃ (at Ga10, which was bonded to four As)", "note": "In HSE06's charge +3, +2, +1, 0 and −1 a neighbouring As has moved into the vacant site and left its own, which makes another defect. So a level between such a charge and another joins two different defects. A cell of twice the area moves HSE06's energy of charge +3 by +0.20 eV, −1 by +0.19 eV, −2 by +0.17 eV and −3 by +0.23 eV, so the values aren't converged to better than that.", "HSE06": 2.26, "HISS": 2.7, "r²SCAN": 2.24}, {"member": "5.4 Å into the In₀.₅Ga₀.₅As from interface 2, the lower As-terminated (001) face of In₀.₅Ga₀.₅As under Al₂O₃ (at Ga30, which was bonded to four As)", "note": "In HSE06's charge +1, 0 and −1 a neighbouring As has moved into the vacant site and left its own, which makes another defect. So a level between such a charge and another joins two different defects. In HSE06 these atoms have left their sites in the clean stack, by up to 2.0 Å: in charge 0 and −1, In13. The energies and levels of such a charge include that rearrangement. A cell of twice the area moves HSE06's energy of charge +1 by +0.15 eV, so the values aren't converged to better than that.", "HSE06": 3.0, "HISS": 3.41, "r²SCAN": 2.89}, {"member": "8.4 Å into the In₀.₅Ga₀.₅As from interface 2, the lower As-terminated (001) face of In₀.₅Ga₀.₅As under Al₂O₃ (at Ga42, which was bonded to four As)", "note": "In HSE06's charge +1 and 0 a neighbouring As has moved into the vacant site and left its own, which makes another defect. So a level between such a charge and another joins two different defects. A cell of twice the area moves HSE06's energy of charge +1 by +0.18 eV, so the values aren't converged to better than that.", "HSE06": 3.51, "HISS": 4.01, "r²SCAN": 3.42}], "agreement": {"margin": 0.05, "all methods": {"on_each_member's_sign": {"agree": 3, "disagree": 0}, "on_each_pair's_order": {"agree": 3, "disagree": 0}}, "HISS against HSE06": {"on_each_member's_sign": {"agree": 3, "disagree": 0}, "on_each_pair's_order": {"agree": 3, "disagree": 0}, "mean_difference": 0.45, "mean_absolute_difference_as_percent_of_the_mean_size": 15.4, "mean_absolute_difference_in_changes_between_members_as_percent_of_their_mean_size": 7.2}, "r²SCAN against HSE06": {"on_each_member's_sign": {"agree": 3, "disagree": 0}, "on_each_pair's_order": {"agree": 3, "disagree": 0}, "mean_difference": -0.0733, "mean_absolute_difference_as_percent_of_the_mean_size": 2.5, "mean_absolute_difference_in_changes_between_members_as_percent_of_their_mean_size": 7.2}}}, {"quantity": "the formation energy of charge −1, in eV, with atoms exchanged with their elements and the Fermi level at the valence edge of In₀.₅Ga₀.₅As", "methods_and_checks": ["Plane-wave PAW DFT, with waves that fade out about a cutoff of 510 eV and end at 561, the one k-point (¼, ¼, ¼) and 0.01 eV of Gaussian smearing. The meta-GGA r²SCAN and the screened hybrid HSE06 each relaxed all the atoms, at a fixed lattice. Each cell is a periodic stack of 200 to 350 atoms or so, and a charge's images are corrected for in a model of layered dielectrics. Each charge has the lowest form that a search found near that site with the charge kept at the defect. Where a level lies outside the stack's gap, one of its charges is only metastable, and may lie several eV over a form that gives its carrier to the bands. A layer's band edges are calculated apart, in the same functional on a k-mesh, and lined up by the potential at its inner atoms. They are the bulk material's, and lack a thin layer's confinement, though a monolayer's are those of the lone sheet. A crystal's have r²SCAN's shift from spin–orbit coupling, which nothing else has, and a glass's lie in the tails of its bands. Against 10 measured levels of dangling bonds at Si and SiC under SiO₂, HSE06 was 0.58 eV off on average (28% of the gap). That failed our check, as it did no better between like cases than predicting no change. On Si its +1/0 levels were on average 0.31 eV too low (28%), and its 0/−1 levels 0.13 eV too high (12%). On SiC those of a C adatom over a second-layer C, which may not be the measured centre, were 2.01 eV too high (62%). Against 46 measured levels of main-group defects in bulk crystals, placed in the middle of such stacks' channels, HSE06 gave a value for 43, and was 0.13 eV off on average (7% of the gap). That missed our marks, but beat predicting no change between like cases. Against 24 measured levels of transition metals placed likewise, HSE06 was 0.18 eV off on average (13% of the gap). That passed our check. Against 9 measured levels in insulators, which are less surely assigned, HSE06 gave a value for 7, and was 0.54 eV off on average (8% of the insulator's calculated gap), mostly too low. That missed our marks, but beat predicting no change between like cases. Against 36 measured valence offsets at insulators, HSE06 was 0.73 eV off on average (36% of their size), mostly too low. That missed our marks, but beat predicting no change between like cases. HSE06's isotropic hyperfine couplings were a median of 22% from 9 measured ones. That missed our marks, but beat predicting no change between like cases. On Al₂O₃ on As-terminated In₀.₅Ga₀.₅As(001): Its faces' As was allowed to bond to the film's metal but not to O, which sets a large dipole. Seven As atoms there are threefold. In HSE06 the film's bands, and probably its defects' levels with them, lie 1.7 eV lower against the channel than on a cation-terminated (001) face, and the barrier for electrons is 1.1 eV in place of 2.8. Measured barriers are nearer the latter."], "members": [{"member": "2.4 Å into the In₀.₅Ga₀.₅As from interface 2, the lower As-terminated (001) face of In₀.₅Ga₀.₅As under Al₂O₃ (at Ga10, which was bonded to four As)", "note": "In HSE06's charge +3, +2, +1, 0 and −1 a neighbouring As has moved into the vacant site and left its own, which makes another defect. So a level between such a charge and another joins two different defects. A cell of twice the area moves HSE06's energy of charge +3 by +0.20 eV, −1 by +0.19 eV, −2 by +0.17 eV and −3 by +0.23 eV, so the values aren't converged to better than that.", "HSE06": 2.8, "HISS": 3.48, "r²SCAN": 2.61}, {"member": "5.4 Å into the In₀.₅Ga₀.₅As from interface 2, the lower As-terminated (001) face of In₀.₅Ga₀.₅As under Al₂O₃ (at Ga30, which was bonded to four As)", "note": "In HSE06's charge +1, 0 and −1 a neighbouring As has moved into the vacant site and left its own, which makes another defect. So a level between such a charge and another joins two different defects. In HSE06 these atoms have left their sites in the clean stack, by up to 2.0 Å: in charge 0 and −1, In13. The energies and levels of such a charge include that rearrangement. A cell of twice the area moves HSE06's energy of charge +1 by +0.15 eV, so the values aren't converged to better than that.", "HSE06": 3.27, "HISS": 3.77, "r²SCAN": 3.0}, {"member": "8.4 Å into the In₀.₅Ga₀.₅As from interface 2, the lower As-terminated (001) face of In₀.₅Ga₀.₅As under Al₂O₃ (at Ga42, which was bonded to four As)", "note": "In HSE06's charge +1 and 0 a neighbouring As has moved into the vacant site and left its own, which makes another defect. So a level between such a charge and another joins two different defects. A cell of twice the area moves HSE06's energy of charge +1 by +0.18 eV, so the values aren't converged to better than that.", "HSE06": 4.17, "HISS": 4.7, "r²SCAN": 3.63}], "agreement": {"margin": 0.05, "all methods": {"on_each_member's_sign": {"agree": 3, "disagree": 0}, "on_each_pair's_order": {"agree": 3, "disagree": 0}}, "HISS against HSE06": {"on_each_member's_sign": {"agree": 3, "disagree": 0}, "on_each_pair's_order": {"agree": 3, "disagree": 0}, "mean_difference": 0.57, "mean_absolute_difference_as_percent_of_the_mean_size": 16.7, "mean_absolute_difference_in_changes_between_members_as_percent_of_their_mean_size": 13.1}, "r²SCAN against HSE06": {"on_each_member's_sign": {"agree": 3, "disagree": 0}, "on_each_pair's_order": {"agree": 3, "disagree": 0}, "mean_difference": -0.333, "mean_absolute_difference_as_percent_of_the_mean_size": 9.8, "mean_absolute_difference_in_changes_between_members_as_percent_of_their_mean_size": 25.5}}}, {"quantity": "the formation energy of charge −2, in eV, with atoms exchanged with their elements and the Fermi level at the valence edge of In₀.₅Ga₀.₅As", "methods_and_checks": ["Plane-wave PAW DFT, with waves that fade out about a cutoff of 510 eV and end at 561, the one k-point (¼, ¼, ¼) and 0.01 eV of Gaussian smearing. The meta-GGA r²SCAN and the screened hybrid HSE06 each relaxed all the atoms, at a fixed lattice. Each cell is a periodic stack of 200 to 350 atoms or so, and a charge's images are corrected for in a model of layered dielectrics. Each charge has the lowest form that a search found near that site with the charge kept at the defect. Where a level lies outside the stack's gap, one of its charges is only metastable, and may lie several eV over a form that gives its carrier to the bands. A layer's band edges are calculated apart, in the same functional on a k-mesh, and lined up by the potential at its inner atoms. They are the bulk material's, and lack a thin layer's confinement, though a monolayer's are those of the lone sheet. A crystal's have r²SCAN's shift from spin–orbit coupling, which nothing else has, and a glass's lie in the tails of its bands. Against 10 measured levels of dangling bonds at Si and SiC under SiO₂, HSE06 was 0.58 eV off on average (28% of the gap). That failed our check, as it did no better between like cases than predicting no change. On Si its +1/0 levels were on average 0.31 eV too low (28%), and its 0/−1 levels 0.13 eV too high (12%). On SiC those of a C adatom over a second-layer C, which may not be the measured centre, were 2.01 eV too high (62%). Against 46 measured levels of main-group defects in bulk crystals, placed in the middle of such stacks' channels, HSE06 gave a value for 43, and was 0.13 eV off on average (7% of the gap). That missed our marks, but beat predicting no change between like cases. Against 24 measured levels of transition metals placed likewise, HSE06 was 0.18 eV off on average (13% of the gap). That passed our check. Against 9 measured levels in insulators, which are less surely assigned, HSE06 gave a value for 7, and was 0.54 eV off on average (8% of the insulator's calculated gap), mostly too low. That missed our marks, but beat predicting no change between like cases. Against 36 measured valence offsets at insulators, HSE06 was 0.73 eV off on average (36% of their size), mostly too low. That missed our marks, but beat predicting no change between like cases. HSE06's isotropic hyperfine couplings were a median of 22% from 9 measured ones. That missed our marks, but beat predicting no change between like cases. On Al₂O₃ on As-terminated In₀.₅Ga₀.₅As(001): Its faces' As was allowed to bond to the film's metal but not to O, which sets a large dipole. Seven As atoms there are threefold. In HSE06 the film's bands, and probably its defects' levels with them, lie 1.7 eV lower against the channel than on a cation-terminated (001) face, and the barrier for electrons is 1.1 eV in place of 2.8. Measured barriers are nearer the latter."], "members": [{"member": "2.4 Å into the In₀.₅Ga₀.₅As from interface 2, the lower As-terminated (001) face of In₀.₅Ga₀.₅As under Al₂O₃ (at Ga10, which was bonded to four As)", "note": "In HSE06's charge +3, +2, +1, 0 and −1 a neighbouring As has moved into the vacant site and left its own, which makes another defect. So a level between such a charge and another joins two different defects. A cell of twice the area moves HSE06's energy of charge +3 by +0.20 eV, −1 by +0.19 eV, −2 by +0.17 eV and −3 by +0.23 eV, so the values aren't converged to better than that.", "HSE06": 4.29, "HISS": 4.98, "r²SCAN": 3.75}, {"member": "5.4 Å into the In₀.₅Ga₀.₅As from interface 2, the lower As-terminated (001) face of In₀.₅Ga₀.₅As under Al₂O₃ (at Ga30, which was bonded to four As)", "note": "In HSE06's charge +1, 0 and −1 a neighbouring As has moved into the vacant site and left its own, which makes another defect. So a level between such a charge and another joins two different defects. In HSE06 these atoms have left their sites in the clean stack, by up to 2.0 Å: in charge 0 and −1, In13. The energies and levels of such a charge include that rearrangement. A cell of twice the area moves HSE06's energy of charge +1 by +0.15 eV, so the values aren't converged to better than that.", "HSE06": 4.17, "HISS": 4.85, "r²SCAN": 3.54}, {"member": "8.4 Å into the In₀.₅Ga₀.₅As from interface 2, the lower As-terminated (001) face of In₀.₅Ga₀.₅As under Al₂O₃ (at Ga42, which was bonded to four As)", "note": "In HSE06's charge +1 and 0 a neighbouring As has moved into the vacant site and left its own, which makes another defect. So a level between such a charge and another joins two different defects. A cell of twice the area moves HSE06's energy of charge +1 by +0.18 eV, so the values aren't converged to better than that.", "HSE06": 4.3, "HISS": 5.1, "r²SCAN": 3.65}], "agreement": {"margin": 0.05, "all methods": {"on_each_member's_sign": {"agree": 3, "disagree": 0}, "on_each_pair's_order": {"agree": 2, "disagree": 1}}, "HISS against HSE06": {"on_each_member's_sign": {"agree": 3, "disagree": 0}, "on_each_pair's_order": {"agree": 2, "disagree": 0, "too_close_to_tell": 1}, "mean_difference": 0.723, "mean_absolute_difference_as_percent_of_the_mean_size": 17.0, "mean_absolute_difference_in_changes_between_members_as_percent_of_their_mean_size": 92.3}, "r²SCAN against HSE06": {"on_each_member's_sign": {"agree": 3, "disagree": 0}, "on_each_pair's_order": {"agree": 2, "disagree": 0, "too_close_to_tell": 1}, "mean_difference": -0.607, "mean_absolute_difference_as_percent_of_the_mean_size": 14.3, "mean_absolute_difference_in_changes_between_members_as_percent_of_their_mean_size": 84.6}}}, {"quantity": "the formation energy of charge −3, in eV, with atoms exchanged with their elements and the Fermi level at the valence edge of In₀.₅Ga₀.₅As", "methods_and_checks": ["Plane-wave PAW DFT, with waves that fade out about a cutoff of 510 eV and end at 561, the one k-point (¼, ¼, ¼) and 0.01 eV of Gaussian smearing. The meta-GGA r²SCAN and the screened hybrid HSE06 each relaxed all the atoms, at a fixed lattice. Each cell is a periodic stack of 200 to 350 atoms or so, and a charge's images are corrected for in a model of layered dielectrics. Each charge has the lowest form that a search found near that site with the charge kept at the defect. Where a level lies outside the stack's gap, one of its charges is only metastable, and may lie several eV over a form that gives its carrier to the bands. A layer's band edges are calculated apart, in the same functional on a k-mesh, and lined up by the potential at its inner atoms. They are the bulk material's, and lack a thin layer's confinement, though a monolayer's are those of the lone sheet. A crystal's have r²SCAN's shift from spin–orbit coupling, which nothing else has, and a glass's lie in the tails of its bands. Against 10 measured levels of dangling bonds at Si and SiC under SiO₂, HSE06 was 0.58 eV off on average (28% of the gap). That failed our check, as it did no better between like cases than predicting no change. On Si its +1/0 levels were on average 0.31 eV too low (28%), and its 0/−1 levels 0.13 eV too high (12%). On SiC those of a C adatom over a second-layer C, which may not be the measured centre, were 2.01 eV too high (62%). Against 46 measured levels of main-group defects in bulk crystals, placed in the middle of such stacks' channels, HSE06 gave a value for 43, and was 0.13 eV off on average (7% of the gap). That missed our marks, but beat predicting no change between like cases. Against 24 measured levels of transition metals placed likewise, HSE06 was 0.18 eV off on average (13% of the gap). That passed our check. Against 9 measured levels in insulators, which are less surely assigned, HSE06 gave a value for 7, and was 0.54 eV off on average (8% of the insulator's calculated gap), mostly too low. That missed our marks, but beat predicting no change between like cases. Against 36 measured valence offsets at insulators, HSE06 was 0.73 eV off on average (36% of their size), mostly too low. That missed our marks, but beat predicting no change between like cases. HSE06's isotropic hyperfine couplings were a median of 22% from 9 measured ones. That missed our marks, but beat predicting no change between like cases. On Al₂O₃ on As-terminated In₀.₅Ga₀.₅As(001): Its faces' As was allowed to bond to the film's metal but not to O, which sets a large dipole. Seven As atoms there are threefold. In HSE06 the film's bands, and probably its defects' levels with them, lie 1.7 eV lower against the channel than on a cation-terminated (001) face, and the barrier for electrons is 1.1 eV in place of 2.8. Measured barriers are nearer the latter."], "members": [{"member": "2.4 Å into the In₀.₅Ga₀.₅As from interface 2, the lower As-terminated (001) face of In₀.₅Ga₀.₅As under Al₂O₃ (at Ga10, which was bonded to four As)", "note": "In HSE06's charge +3, +2, +1, 0 and −1 a neighbouring As has moved into the vacant site and left its own, which makes another defect. So a level between such a charge and another joins two different defects. A cell of twice the area moves HSE06's energy of charge +3 by +0.20 eV, −1 by +0.19 eV, −2 by +0.17 eV and −3 by +0.23 eV, so the values aren't converged to better than that.", "HSE06": 5.16, "HISS": 6.12, "r²SCAN": 4.4}, {"member": "5.4 Å into the In₀.₅Ga₀.₅As from interface 2, the lower As-terminated (001) face of In₀.₅Ga₀.₅As under Al₂O₃ (at Ga30, which was bonded to four As)", "note": "In HSE06's charge +1, 0 and −1 a neighbouring As has moved into the vacant site and left its own, which makes another defect. So a level between such a charge and another joins two different defects. In HSE06 these atoms have left their sites in the clean stack, by up to 2.0 Å: in charge 0 and −1, In13. The energies and levels of such a charge include that rearrangement. A cell of twice the area moves HSE06's energy of charge +1 by +0.15 eV, so the values aren't converged to better than that.", "HSE06": 4.81, "HISS": 5.69, "r²SCAN": 4.0}, {"member": "8.4 Å into the In₀.₅Ga₀.₅As from interface 2, the lower As-terminated (001) face of In₀.₅Ga₀.₅As under Al₂O₃ (at Ga42, which was bonded to four As)", "note": "In HSE06's charge +1 and 0 a neighbouring As has moved into the vacant site and left its own, which makes another defect. So a level between such a charge and another joins two different defects. A cell of twice the area moves HSE06's energy of charge +1 by +0.18 eV, so the values aren't converged to better than that.", "HSE06": 4.86, "HISS": 5.82, "r²SCAN": 4.04}], "agreement": {"margin": 0.05, "all methods": {"on_each_member's_sign": {"agree": 3, "disagree": 0}, "on_each_pair's_order": {"agree": 2, "disagree": 0, "too_close_to_tell": 1}}, "HISS against HSE06": {"on_each_member's_sign": {"agree": 3, "disagree": 0}, "on_each_pair's_order": {"agree": 2, "disagree": 0, "too_close_to_tell": 1}, "mean_difference": 0.933, "mean_absolute_difference_as_percent_of_the_mean_size": 18.9, "mean_absolute_difference_in_changes_between_members_as_percent_of_their_mean_size": 22.9}, "r²SCAN against HSE06": {"on_each_member's_sign": {"agree": 3, "disagree": 0}, "on_each_pair's_order": {"agree": 2, "disagree": 0, "too_close_to_tell": 1}, "mean_difference": -0.797, "mean_absolute_difference_as_percent_of_the_mean_size": 16.1, "mean_absolute_difference_in_changes_between_members_as_percent_of_their_mean_size": 17.1}}}]}